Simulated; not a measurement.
{"formula": "TiCoZn2", "space_group": "P2_1/m", "property": "electric field gradients and quadrupole couplings", "method": {"name": "r²SCAN", "program": "dft", "known_error": "In our tests on 74 crystals, none a known magnet or with a U, 83 quadrupole couplings lay typically 10% from the measured ones, but small ones can be far off, and in four salts with nearly degenerate d orbitals Fe's Mössbauer splittings were mostly 1.6 to 3 times too large."}, "notes": ["The gradients are for atoms at rest. Vzz is the tensor's principal value of largest size. A coupling is the size of eQVzz/h, for the isotope's tabulated quadrupole moment Q (Stone, IAEA, INDC(NDS)-0833, 2021). A site's number counts its element's sites in the structure's order.", "The gradients are those of the magnetic state, whose order, uneven filling of the orbitals or slight distortion can give a site a gradient or an asymmetry that the structure's symmetry forbids. Where it makes a site's atoms differ, the largest is given. An NQR line leaves out the hyperfine field of that order, which would split it.", "The remaining notes are on the crystal's structure and ground state.", "r²SCAN puts the magnetic metals Cr, Fe and Co too low in energy beside many of their compounds, so one that has been made can seem unstable, most of all where that element is among its competing phases.", "r²SCAN can give a metal moments that are too large, or that the real one lacks, and can choose the wrong order."], "caution": "Some of these results are doubtful; see the notes after them.", "structure": {"cell": {"a": 5.276, "b": 4.18, "c": 5.369, "beta": 114.29}, "sites": [["Ti", "2e", 0.1395, 0.25, 0.3715], ["Co", "2e", 0.6502, 0.25, 0.361], ["Zn", "2e", 0.1945, 0.25, 0.8777], ["Zn", "2e", 0.6623, 0.25, 0.8394]], "relaxed_in": "r²SCAN", "starting_structure": "a calculated one from the Alexandria database"}, "values": {"sites": {"Ti": {"Vzz_1e21_V_per_m2": -2.43, "asymmetry": 0.37, "isotope": "49Ti", "quadrupole_coupling_size_MHz": 14.5, "highest_NQR_line_MHz": 3.07}, "Co": {"Vzz_1e21_V_per_m2": 1.79, "asymmetry": 0.58, "Vzz_axis": "at 76° to its shortest bond (to Ti)", "isotope": "59Co", "quadrupole_coupling_size_MHz": 18.1, "highest_NQR_line_MHz": 3.75}, "Zn1": {"Vzz_1e21_V_per_m2": 4.02, "asymmetry": 0.94, "isotope": "67Zn", "quadrupole_coupling_size_MHz": 11.9, "highest_NQR_line_MHz": 3.17}, "Zn2": {"Vzz_1e21_V_per_m2": 2.93, "asymmetry": 0.29, "isotope": "67Zn", "quadrupole_coupling_size_MHz": 8.64, "highest_NQR_line_MHz": 2.55}}}, "ground_state": {"method": "r²SCAN", "program": "dft", "energy_above_hull_meV_per_atom": 61, "magnetic_order": "antiferromagnetic"}, "notes_on_the_results": {"notes": ["By Löwdin's projections, Co's d orbitals hold 7.89 electrons, and dxy + dx²−y² − (dxz + dyz)/2 − dz² is +0.03, with z along the axis of Vzz. These counts move charge from anions to cations, so they compare only between sites with like neighbours, and to about 0.03 electron. A positive imbalance makes Vzz more positive, but uneven p orbitals, which aren't counted, often outweigh it.", "At Ti, Zn1 and Zn2, a coarser mesh of k-points may change the gradient by up to a quarter, or by 0.04 × 10²¹ V/m² where it is small.", "Where the asymmetry is near 1, Vzz's sign and axis say little."]}, "run_times": {"this_property": ["r²SCAN single point with electric field gradients, 2 runs (16 atoms, spin-polarised): 55 s (400 k-points) and 2.1 min (900 k-points) on 16 vCPUs (Intel Xeon).", "r²SCAN single point (16 atoms, 400 k-points, spin-polarised): 97 s on 16 vCPUs (Intel Xeon).", "Together these used 75 vCPU-minutes."]}}